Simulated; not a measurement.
{"formula": "NiAu2Zn", "space_group": "P4/mmm", "property": "relaxed structure and formation energy", "method": {"name": "r²SCAN", "program": "our DFT code", "known_error": "On alloys and other crystals with few anions or none in our tests, it missed measured formation enthalpies by 0.05 eV per atom and volumes by 1.5% on average. Its competing phases and elements may have used any of our builds. Put on one zero, their energies agreed within 0.13 meV per atom in nine of ten, but about one magnetic run in fifty ended in another state."}, "notes": ["A learned potential took the relaxation's first steps, and DFT finished it. No distortion of lower symmetry was looked for, except any that an order of spins or orbitals brings, so the crystal may be unstable against one.", "The values with spin–orbit coupling rest on a further run, with no atom moved. All the others leave it out. In our tests on six compounds, our DFT code and VASP differed by 0.01 eV per atom on average in the coupling's effect on the formation energy.", "The hull is built from a list of measured and predicted phases of these elements, in the same method. Most of those were relaxed by a learned potential and then loosely by DFT, which in a few left the potential's cell as it was.", "In our tests the cohesive energies of 22 transition metals missed by 0.4 eV per atom on average, and a compound carries its elements' errors in proportion.", "The states at the Fermi level are averaged over about 0.1 eV.", "The formation energy is relative to ferromagnetic fcc Ni, fcc Au and hcp Zn."], "caution": "Some of these results are doubtful; see the notes after them.", "values": {"formation_energy_eV_per_atom": -0.121, "energy_above_hull_meV_per_atom": 21, "cohesive_energy_eV_per_atom": 3.36, "band_gap_eV": 0.0, "states_at_fermi_level_per_eV_per_atom": 0.26, "unenhanced_sommerfeld_coefficient_mJ_per_K2_per_mol_of_atoms": 0.61, "density_g_per_cm3": 14.67, "volume_Å3_per_atom": 14.65, "magnetic_order": "none", "formation_energy_with_spin_orbit_eV_per_atom": -0.14, "band_gap_with_spin_orbit_eV": 0.0, "states_at_fermi_level_with_spin_orbit_per_eV_per_atom": 0.27, "dimensions_of_bonding": 3, "is_polar": false, "nearest_neighbours_Å": {"Au–Zn": 2.72, "Ni–Au": 2.72}, "neighbours": {"Ni": "8 Au at 2.72 Å and 4 Zn at 2.80 Å [cuboctahedron]", "Au": "4 Ni at 2.72 Å, 4 Zn at 2.72 Å and 4 Au at 2.80 Å [cuboctahedron]", "Zn": "8 Au at 2.72 Å and 4 Ni at 2.80 Å [cuboctahedron]"}, "shortest_distances_of_other_pairs_Å": {"Ni–Ni": 3.74, "Zn–Zn": 3.74}, "lowest_mixture_of_other_formulas": [{"formula": "Au3Zn", "space_group": "Cmce", "share_of_atoms": 0.667, "formation_energy_eV_per_atom": -0.149, "structure_is_from": "the Materials Project"}, {"formula": "NiZn", "space_group": "P4/mmm", "share_of_atoms": 0.167, "formation_energy_eV_per_atom": -0.254, "structure_is_from": "the Materials Project"}, {"formula": "Ni", "share_of_atoms": 0.167}], "energy_above_that_mixture_meV_per_atom": 21}, "structure": {"cell": {"a": 3.958, "c": 3.742}, "sites": [["Ni", "1a", 0, 0, 0], ["Au", "2e", 0, 0.5, 0.5], ["Zn", "1c", 0.5, 0.5, 0]], "relaxed_in": "r²SCAN", "before_relaxation": {"source": "a calculated one, made by putting other elements into a structure from the Materials Project or the Crystallography Open Database and relaxing it with the learned potential PET-OMat", "space_group": "P4/mmm", "cell": {"a": 4.005, "c": 3.768}, "sites": [["Ni", "1a", 0, 0, 0], ["Au", "2e", 0, 0.5, 0.5], ["Zn", "1c", 0.5, 0.5, 0]]}}, "notes_on_the_results": {"notes": ["Learned potentials relaxed some other structures of this formula and put them higher, and DFT didn't calculate them, so one may still be lower. The nearest is in space group Fm-3m, and is estimated to lie about 35 meV per atom higher.", "The relaxed crystal is itself among the listed phases, one built by analogy.", "No lower state came from starting with parallel or opposed spins.", "Its electrons could fill whole bands, but these overlap the next by at least 1.43 eV."]}, "run_times": {"relaxation_and_ground_state": ["Our DFT code, r²SCAN single point, 13 runs: from 3 s (4 atoms, 588 k-points, light settings) to 24 s (8 atoms, 320 k-points, spin-polarised, light settings) on 4 vCPUs, summing to 2.2 min.", "Our DFT code, r²SCAN relaxation (4 atoms, 600 k-points, 5 steps): 12 s on 4 vCPUs (Intel Xeon).", "Our DFT code, r²SCAN relaxation (4 atoms, 3,528 k-points, 5 steps): 12 s on 16 vCPUs (AMD EPYC).", "Our DFT code, r²SCAN single point with band energies (4 atoms, 686 k-points, bands at 333 k-points): 17 s on 4 vCPUs (Intel Xeon).", "Our DFT code, r²SCAN single point with density of states (4 atoms, 2,304 k-points): 14 s on 4 vCPUs (Intel Xeon 6975P-C).", "Our DFT code, r²SCAN+SOC single point with density of states (4 atoms, 2,304 k-points): 30 s on 4 vCPUs (Intel Xeon 6975P-C).", "Together these used 17 vCPU-minutes."]}}